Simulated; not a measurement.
{"material": "amorphous Ta₆₅Bi₁₃Si₉Te₁₃ oxide", "family": "optical oxide films and glasses", "design": {"base": "Ta", "second": "Te", "second_percent": 13, "third": "Bi", "third_percent": 13, "fourth": "Si", "fourth_percent": 9}, "nominal_atomic_percent": {"Bi": 3.99, "O": 69.33, "Si": 2.76, "Ta": 19.94, "Te": 3.99}, "method": "One cell of this glass, which learned potentials quenched from the melt and DFT then relaxed. One cell's values scatter about the glass's. Springs kept the hot anions from pairing. So fast a quench leaves more disorder than a real glass has, and the composition may really crystallise or unmix. VASP then calculated the cells in r²SCAN+rVV10 at one k-point, without spin. A cell counts as relaxed if no force is over 0.15 eV/Å. A learned potential proposes how the ions follow a strain or a field, and directions in which it slides are pinned. That can leave one cell's modulus a fifth too high. The moduli are Voigt's averages, an upper bound. Neighbours are counted within 1.32 times the cation's usual distance to its three nearest anions, and their means are over the cations. The mean bond length averages each kind of bond's median. The formation energy is from the elements' crystals and molecules, whose runs had their own cutoff and k-meshes, with no correction. The electrons' responses are plain r²SCAN's. The spectrum is of independent electrons on a finer mesh, with the empty bands raised by HSE06's shift. Tauc's line is fitted where α is 30,000 to 200,000 per cm, and no gap is given where it ends well below the cells' lowest transitions. The index is at 633 nm, from ε∞ in a finite field, with that spectrum's dispersion.", "check_against_measurements": {"summary": "Against measurements on dense films and bulk glasses of oxides and oxynitrides, this method's mean error, and its root-mean-square error in a change, were: density 1% low and 5% (45 cases); Young's modulus 18% low and 21% (29 cases); index 1% high and 3% (34 cases); dielectric constant κ 3% low and 37% (76 cases); Tauc gap 13% low and 23% (31 cases, and 1 with no value). Over amorphous materials of all sorts, they were 1% high and 2% for 50 bond lengths, and 1% high and 13% for 53 coordination numbers. No formation energy or thermal conductivity was compared.", "properties": {"density": {"bar": "met", "least_change_taken_as_resolved": "12%"}, "Young's modulus": {"bar": "missed, with an error in a change of 21% (23% among films), against a bar of 11% and 64% for predicting no change", "least_change_taken_as_resolved": "26%"}, "refractive index": {"bar": "missed, with an error in a change of 4.1% among films, against a bar of 3.5% and 19% for predicting no change", "least_change_taken_as_resolved": "7%"}, "dielectric constant κ": {"bar": "missed, with an error in a change of 37% (45% among films), against a bar of 15% and 90% for predicting no change", "least_change_taken_as_resolved": "57%"}, "Tauc gap": {"bar": "missed, with an error in a change of 23%, against a bar of 9% and 39% for predicting no change", "least_change_taken_as_resolved": "26%"}, "mean bond length": {"bar": "missed, with an error in a change of 2.7% among films, against a bar of 2% and 22% for predicting no change", "least_change_taken_as_resolved": "4%"}, "mean coordination number": {"bar": "missed, with an error in a change of 13% (15% among films), against a bar of 10% and 69% for predicting no change", "least_change_taken_as_resolved": "17%"}}}, "atoms_in_the_cell": {"Bi": 4, "O": 70, "Si": 3, "Ta": 20, "Te": 4}, "density_g_per_cm3": 6.727, "youngs_modulus_gpa": 69.737, "mean_coordination": 5.032, "mean_bond_length_angstrom": 1.953, "formation_energy_ev_per_atom": -2.634, "bulk_modulus_gpa": 42.601, "shear_modulus_gpa": 28.413, "failures": [], "structure_from_the_learned_potential": {"cubic_cell_side_angstrom": 11.543, "positions_angstrom": {"Bi": [[9.738, 1.036, 0.733], [8.055, 3.935, 1.736], [11.502, 4.026, 3.14], [6.282, 7.13, 3.318]], "O": [[11.211, 10.737, 6.339], [3.827, 3.824, 3.467], [8.933, 3.949, 8.523], [3.189, 5.221, 10.209], [6.805, 8.596, 4.835], [10.255, 4.638, 6.099], [5.932, 0.682, 7.134], [1.293, 0.849, 7.628], [4.772, 2.742, 0.689], [3.292, 7.87, 6.589], [2.414, 9.819, 9.825], [1.839, 7.012, 8.798], [6.668, 7.833, 9.736], [7.274, 3.645, 5.157], [1.007, 3.679, 7.831], [9.233, 10.525, 0.757], [5.756, 1.821, 3.846], [7.399, 8.242, 1.811], [0.491, 7.986, 5.53], [0.654, 9.386, 0.553], [9.195, 8.533, 6.388], [0.047, 11.019, 9.628], [4.943, 10.896, 3.46], [11.011, 3.17, 1.233], [4.017, 7.715, 10.242], [10.444, 1.988, 6.798], [4.619, 2.918, 6.171], [4.45, 5.954, 0.847], [8.153, 6.299, 3.995], [5.474, 6.633, 7.585], [0.893, 4.084, 10.488], [7.746, 2.937, 11.174], [1.427, 7.868, 2.826], [2.535, 9.878, 4.823], [10.29, 8.17, 1.848], [3.115, 5.002, 7.559], [7.897, 1.471, 8.716], [5.279, 5.453, 5.116], [7.645, 10.816, 2.913], [8.98, 6.809, 9.151], [6.939, 10.254, 9.07], [10.758, 2.142, 9.29], [4.62, 9.299, 8.354], [11.024, 7.063, 10.913], [2.383, 4.086, 1.197], [7.875, 5.895, 6.774], [9.29, 9.36, 4.05], [2.072, 6.976, 0.329], [11.256, 5.593, 8.701], [7.835, 1.848, 2.097], [11.486, 5.761, 1.961], [11.027, 8.24, 8.501], [9.433, 11.052, 8.115], [6.103, 4.368, 2.581], [1.702, 1.99, 2.272], [2.632, 2.035, 10.836], [4.76, 0.524, 9.748], [4.169, 8.252, 4.034], [6.768, 5.051, 9.569], [9.439, 4.039, 3.553], [10.655, 0.729, 2.698], [0.477, 0.861, 0.259], [3.538, 0.202, 6.23], [1.615, 9.622, 7.349], [2.949, 11.234, 0.43], [7.741, 10.653, 6.009], [5.634, 2.923, 8.724], [1.129, 0.772, 4.647], [5.644, 0.269, 0.925], [2.662, 6.118, 4.886]], "Si": [[8.226, 9.292, 5.267], [10.56, 6.923, 9.376], [3.442, 6.497, 11.182]], "Ta": [[7.2, 6.447, 8.505], [10.645, 3.605, 7.697], [1.27, 10.705, 11.048], [6.415, 0.549, 2.596], [1.691, 5.064, 8.979], [4.228, 4.203, 1.667], [11.008, 8.935, 6.76], [4.167, 1.007, 11.386], [8.556, 4.988, 5.243], [7.433, 3.176, 9.402], [8.855, 9.329, 2.157], [2.792, 8.584, 8.452], [0.333, 7.362, 1.103], [1.207, 2.845, 0.305], [5.394, 3.512, 4.598], [7.582, 11.385, 7.803], [4.059, 6.105, 6.439], [10.972, 0.654, 8.228], [2.174, 7.854, 4.478], [1.736, 11.309, 6.178]], "Te": [[4.573, 9.925, 4.996], [4.488, 1.711, 7.757], [5.508, 9.255, 10.033], [0.97, 0.341, 2.783]]}}, "structure_relaxed_by_dft": {"cubic_cell_side_angstrom": 11.505, "positions_angstrom": {"Bi": [[9.667, 1.044, 0.716], [8.077, 3.96, 1.716], [11.498, 3.954, 3.176], [6.212, 7.062, 3.278]], "O": [[11.179, 10.744, 6.313], [3.809, 3.787, 3.462], [8.881, 4.007, 8.419], [3.197, 5.191, 10.176], [6.748, 8.546, 4.814], [10.259, 4.637, 6.032], [5.875, 0.681, 7.155], [1.276, 0.86, 7.646], [4.754, 2.701, 0.707], [3.292, 7.857, 6.567], [2.398, 9.777, 9.817], [1.846, 6.985, 8.768], [6.69, 7.882, 9.622], [7.262, 3.627, 5.176], [1.023, 3.644, 7.781], [9.2, 10.464, 0.757], [5.745, 1.777, 3.857], [7.34, 8.212, 1.77], [0.458, 7.986, 5.533], [0.621, 9.348, 0.577], [9.131, 8.5, 6.396], [0.014, 11.007, 9.618], [4.914, 10.825, 3.383], [10.933, 3.166, 1.224], [4.034, 7.683, 10.168], [10.401, 1.984, 6.751], [4.658, 2.942, 6.196], [4.476, 5.94, 0.837], [8.119, 6.253, 3.914], [5.456, 6.597, 7.553], [0.871, 4.073, 10.443], [7.86, 2.902, 11.107], [1.415, 7.882, 2.833], [2.554, 9.873, 4.823], [10.243, 8.092, 1.859], [3.132, 4.949, 7.527], [7.963, 1.533, 8.543], [5.266, 5.456, 5.061], [7.615, 10.776, 2.92], [8.963, 6.761, 9.153], [6.923, 10.35, 9.139], [10.691, 2.173, 9.247], [4.631, 9.309, 8.327], [11.014, 6.984, 10.9], [2.372, 4.079, 1.186], [7.862, 5.922, 6.712], [9.246, 9.307, 4.045], [2.103, 6.981, 0.339], [11.234, 5.567, 8.652], [7.819, 1.842, 2.058], [0.025, 5.711, 2.003], [10.995, 8.222, 8.507], [9.407, 10.941, 8.056], [6.098, 4.343, 2.599], [1.631, 2.019, 2.302], [2.617, 2.035, 10.797], [4.629, 0.417, 9.682], [4.159, 8.216, 4.038], [6.734, 5.038, 9.551], [9.391, 3.983, 3.538], [10.59, 0.734, 2.71], [0.479, 0.866, 0.284], [3.52, 0.276, 6.264], [1.608, 9.611, 7.344], [2.914, 11.207, 0.49], [7.675, 10.617, 5.975], [5.618, 2.833, 8.801], [1.115, 0.779, 4.634], [5.651, 0.238, 0.869], [2.62, 6.098, 4.875]], "Si": [[8.174, 9.244, 5.254], [10.544, 6.888, 9.364], [3.46, 6.48, 11.137]], "Ta": [[7.198, 6.429, 8.463], [10.619, 3.612, 7.658], [1.246, 10.665, 11.028], [6.397, 0.542, 2.558], [1.701, 5.032, 8.944], [4.217, 4.186, 1.661], [10.945, 8.945, 6.777], [4.135, 0.974, 11.338], [8.541, 4.976, 5.201], [7.436, 3.187, 9.357], [8.812, 9.266, 2.146], [2.812, 8.558, 8.436], [0.354, 7.321, 1.127], [1.182, 2.842, 0.304], [5.395, 3.485, 4.576], [7.552, 11.376, 7.756], [4.044, 6.077, 6.403], [10.907, 0.658, 8.187], [2.139, 7.849, 4.496], [1.735, 11.29, 6.182]], "Te": [[4.59, 9.883, 4.943], [4.432, 1.719, 7.754], [5.522, 9.273, 9.996], [0.927, 0.35, 2.786]]}}, "run_times": ["melt and quench on the learned potential PET-MAD-S 1.6 (with VASP's single points, to correct its pressure), 6 runs (98 to 101 atoms): 4,849 to 5,463 s each on 4 vCPUs (Intel Xeon).", "r²SCAN+rVV10 relaxation in VASP, 6 runs (98 to 101 atoms): 441 to 2,024 s each on 16 vCPUs (AMD EPYC, Intel Xeon).", "r²SCAN response to a field in VASP, 4 runs (98 to 101 atoms): 1,974 to 2,741 s each on 16 vCPUs (AMD EPYC, Intel Xeon).", "r²SCAN response to a field in VASP (again, by damped steps, as the Born charges had missed their sum rule), 4 runs (98 to 101 atoms): 2,801 to 4,637 s each on 16 vCPUs (AMD EPYC).", "r²SCAN+rVV10 force constants in VASP, 4 runs (98 to 101 atoms): 495 to 731 s each on 16 vCPUs (AMD EPYC, Intel Xeon).", "r²SCAN+rVV10 elastic constants in VASP, 6 runs (98 to 101 atoms): 940 to 1,422 s each on 16 vCPUs (AMD EPYC, Intel Xeon).", "HSE06 levels in VASP, 4 runs (98 to 101 atoms): 266 to 378 s each on 16 vCPUs (AMD EPYC, Intel Xeon).", "r²SCAN optical spectrum in VASP, 4 runs (98 to 101 atoms): 706 to 853 s each on 16 vCPUs (AMD EPYC, Intel Xeon)."]}